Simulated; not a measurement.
{"formula": "Cs4PdGe2O7", "space_group": "P-1", "property": "spin–orbit splittings at the band edges", "method": {"name": "r²SCAN with spin–orbit coupling", "program": "dft", "known_error": "In our tests on 11 semiconductors with no atom heavier than tellurium, r²SCAN's split-off energies were typically 5% under the measured ones (in Carrier and Wei, arXiv:cond-mat/0403409), while its gaps are usually too narrow, and its spin splittings have had only one test against measurement (Sakano et al., arXiv:1205.3005)."}, "notes": ["The bands, and so the gap, were made self-consistent with spin–orbit coupling, with no atom moved.", "The crystal has an inversion, which with time reversal keeps every level twofold, so no band's spins are split.", "Coordinates of k are in the reciprocal axes of the conventional cell.", "The remaining notes are on the crystal's structure and ground state.", "In our tests on compounds of Rh, Ir, Pd, Pt or Au with oxygen or a halogen, the gap in r²SCAN was typically 30 to 50% narrower than HSE06's, which may itself be too wide."], "structure": {"cell": {"a": 6.592, "b": 7.653, "c": 7.7, "alpha": 115.17, "beta": 108.62, "gamma": 98.67}, "sites": [["Cs", "2i", 0.1759, 0.7765, 0.4037], ["Cs", "2i", 0.4514, 0.729, 0.959], ["Pd", "1a", 0, 0, 0], ["Ge", "2i", 0.2812, 0.2766, 0.4217], ["O", "1h", 0.5, 0.5, 0.5], ["O", "2i", 0.0156, 0.2615, 0.2499], ["O", "2i", 0.299, 0.2663, 0.6439], ["O", "2i", 0.3126, 0.0623, 0.2271]], "relaxed_in": "r²SCAN", "starting_structure": "a guess, made by putting other elements into another crystal's structure, and relaxing or resizing it with learned potentials"}, "values": {"r²SCAN_gap_without_the_coupling_eV": 2.38, "r²SCAN_gap_with_the_coupling_eV": 2.35, "valence_top_at": "zone-boundary point k = (0, 0, 0.5)", "conduction_bottom_at": "zone-boundary point k = (0, 0.5, −0.5)", "valence_spin_splitting_meV": 0, "valence_spin_splitting_coefficient_α_eV_Å": 0, "conduction_spin_splitting_meV": 0, "conduction_spin_splitting_coefficient_α_eV_Å": 0}, "ground_state": {"method": "r²SCAN", "program": "dft", "energy_above_hull_meV_per_atom": 0, "magnetic_order": "none"}, "notes_on_the_results": {"notes": ["Without the coupling, neither edge is a threefold level that lies clear of the other bands, so no split-off energy is given."]}, "run_times": {"this_property": ["r²SCAN+SOC single point with band energies (14 atoms, 36 k-points, with a search for the band edges over many further k-points): 15 s on 16 vCPUs (AMD EPYC)."]}}